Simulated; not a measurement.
{"formula": "Sc2Ru2Si2C", "space_group": "C2/m", "property": "electric field gradients and quadrupole couplings", "method": {"name": "r²SCAN", "program": "dft", "known_error": "In our tests on 74 crystals, 83 quadrupole couplings of various elements lay typically 10% from the measured ones, and within 25% four times in five, though small ones can be far off."}, "notes": ["The gradients are for atoms at rest. Vzz is the tensor's principal value of largest size. A coupling is the size of eQVzz/h, for the isotope's tabulated quadrupole moment Q (Stone, IAEA, INDC(NDS)-0833, 2021)."], "caution": "Some of these results are doubtful; see the notes after them.", "values": {"sites": {"Sc": {"Vzz_1e21_V_per_m2": -0.67, "asymmetry": 0.95, "Vzz_axis": "at 77° to its shortest bond (to C)", "isotope": "45Sc", "quadrupole_coupling_size_MHz": 3.56, "highest_NQR_line_MHz": 0.69}, "Ru": {"Vzz_1e21_V_per_m2": 1.8, "asymmetry": 0.9, "isotope": "101Ru", "quadrupole_coupling_size_MHz": 20.1, "highest_NQR_line_MHz": 5.39}, "Si": {"Vzz_1e21_V_per_m2": 3.17, "asymmetry": 0.81}, "C": {"Vzz_1e21_V_per_m2": -3.31, "asymmetry": 0.41}}}, "structure": {"cell": {"a": 10.557, "b": 3.902, "c": 6.544, "beta": 127.9}, "sites": [["Sc", "4i", 0.4371, 0, 0.167], ["Ru", "4i", 0.2079, 0, 0.3073], ["Si", "4i", 0.1462, 0, 0.6077], ["C", "2a", 0, 0, 0]], "relaxed_in": "r²SCAN", "starting_structure": "a calculated one from the Alexandria database"}, "ground_state": {"method": "r²SCAN", "program": "dft", "energy_above_hull_meV_per_atom": 71, "magnetic_order": "none"}, "notes_on_the_results": {"notes": ["At Ru, Si and C, a coarser mesh of k-points may change the gradient by up to a quarter, or by 0.04 × 10²¹ V/m² where it is small.", "Where the asymmetry is near 1, Vzz's sign and axis say little."]}, "run_times": {"this_property": ["r²SCAN single point with electric field gradients, 2 runs (7 atoms): 13 s (1,728 k-points) and 23 s (3,840 k-points) on 16 vCPUs (AMD EPYC)."]}}